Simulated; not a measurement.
{"formula": "KFeAsF6", "space_group": "C2", "property": "band gap", "method": {"name": "HSE06, without phonons or spin–orbit coupling", "program": "dft", "known_error": "In our tests on 44 magnetic insulators of 3d metals, HSE06 missed the measured gap, mostly an edge of absorption, by 0.7 eV on average, and was usually too wide."}, "notes": ["The least direct gap is taken within one spin.", "Excitations within a partly filled d shell can absorb light far below this gap.", "Coordinates of k are in the reciprocal axes of the conventional cell.", "The remaining notes are on the crystal's structure and ground state.", "r²SCAN+U can choose the wrong magnetic order, or give one to a crystal that really has none."], "caution": "The crystal's structure or ground state is in some doubt; see the notes after the results.", "structure": {"cell": {"a": 5.924, "b": 9.185, "c": 5.454, "beta": 90.58}, "sites": [["K", "2a", 0, 0, 0], ["Fe", "2b", 0, 0.3233, 0.5], ["As", "2b", 0, 0.6764, 0.5], ["F", "4c", 0.1066, 0.5307, 0.3073], ["F", "4c", 0.2076, 0.16, 0.323], ["F", "4c", 0.2682, 0.8163, 0.2517]], "relaxed_in": "r²SCAN+U (U = 2.5 eV on Fe)", "starting_structure": "a calculated one from the Alexandria database"}, "values": {"band_gap_eV": 4.12, "gap_type": "between opposite spins", "valence_top_at": "zone-boundary point k = (0, 0, 0.5)", "conduction_bottom_at": "zone-boundary point k = (0, 0, 0.5)", "least_direct_gap_eV": 4.14, "least_direct_gap_at": "zone-boundary point k = (0, 0, 0.5)", "sizes_of_the_largest_moments_within_atomic_spheres_μB": {"Fe": 3.37}}, "ground_state": {"method": "r²SCAN+U", "program": "dft", "energy_above_hull_meV_per_atom": 119, "band_gap_eV": 3.53, "magnetic_order": "ferromagnetic", "kind_of_order_is_decided_in_this_method": false}, "notes_on_the_results": {"notes": ["The valence top is in the minority spin, and the conduction bottom in the other.", "The remaining notes are on the crystal's structure and ground state.", "The magnetic order is undecided, since the lowest states are too close to rank with confidence."]}, "run_times": {"this_property": ["HSE06 single point with band energies (9 atoms, 36 k-points, bands at 4 k-points, spin-polarised): 16 s on 16 vCPUs (AMD EPYC)."]}}